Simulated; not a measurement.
{"formula": "CaLa2Y4", "space_group": "R-3m", "property": "a calculation that gave no result", "of": {"calculation": "magnetocrystalline anisotropy", "settings": {"functional": "r2SCAN", "self-consistent": false}}, "method": {"name": "magnetocrystalline anisotropy, for the crystal as relaxed in r²SCAN", "program": "dft"}, "notes": ["The remaining notes are on the crystal's structure and ground state.", "r²SCAN can give a metal moments that are too large, or that the real one lacks, and can choose the wrong order."], "caution": "The crystal's structure or ground state is in some doubt; see the notes after the results.", "structure": {"cell": {"a": 3.704, "c": 63.612}, "sites": [["Ca", "3a", 0, 0, 0], ["La", "6c", 0, 0, 0.4299], ["Y", "6c", 0, 0, 0.144], ["Y", "6c", 0, 0, 0.2827]], "relaxed_in": "r²SCAN", "starting_structure": "a calculated one from the Alexandria database"}, "ground_state": {"method": "r²SCAN", "program": "dft", "energy_above_hull_meV_per_atom": 43, "magnetic_order": "antiferromagnetic", "kind_of_order_is_decided_in_this_method": false}, "notes_on_the_results": {"notes": ["The anisotropy is not settled, since the spins' response to spin–orbit coupling could not be solved.", "The remaining notes are on the crystal's structure and ground state.", "The magnetic order is undecided, since the lowest states are too close to rank with confidence."]}, "run_times": {"this_calculation": ["r²SCAN single point with force-theorem magnetic anisotropy, stopped by an error (14 atoms, 100 k-points, spin-polarised): 3.3 min on 16 vCPUs (AMD EPYC)."]}}